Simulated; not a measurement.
{"formula": "Na7Co2O6", "space_group": "C2/c", "property": "the band gap in LAK, TASK, mTASK or HLE17, semilocal stand-ins for a hybrid", "method": {"name": "a meta-GGA made for gaps, starting from the crystal as relaxed in r²SCAN", "program": "VASP 6.6.1", "settings": {"functional": "HLE17"}, "run_in": "HLE17", "in_general": "Each meta-GGA is self-consistent on the ground state's structure and magnetic order, without spin–orbit coupling. Against measured gaps, our mean signed errors for s–p semiconductors and for insulators over 4.5 eV were: TASK +0.1 and −0.5 eV, mTASK +0.4 and +0.5, LAK −0.2 and −2.4, HLE17 −0.3 and −1.7, and r²SCAN −0.6 and −2.5. All were low for oxides with empty d shells, and TASK averaged −0.7 in oxides and fluorides. VASP gives the levels, and our own scripts find the band edges. Any check in GPAW calls Libxc through a wrapper of our own for LAK and HLE17, and makes some of its PAW files afresh.", "caveats": ["The ground state's runs didn't search the filling of the open d or f shell, so a state of lower energy, perhaps with a gap, may have been missed.", "HLE17's authors scaled its exchange and correlation empirically, partly to match semiconductors' measured band gaps, and this crystal may have been among those used."]}, "values": {"band_gap_in_HLE17_in_eV": 0, "excess_of_the_least_direct_gap_over_the_band_gap_in_HLE17_in_eV": null}, "structure": {"cell": {"a": 14.561, "b": 5.709, "c": 10.491, "beta": 105.27}, "sites": [["Na", "4e", 0, 0.0727, 0.25], ["Na", "8f", 0.0598, 0.362, 0.6508], ["Na", "8f", 0.1678, 0.4071, 0.4053], ["Na", "8f", 0.2251, 0.0343, 0.8069], ["Co", "8f", 0.1249, 0.1143, 0.0388], ["O", "8f", 0.0955, 0.2301, 0.8749], ["O", "8f", 0.1209, 0.2712, 0.1883], ["O", "8f", 0.1751, 0.1739, 0.5838]], "relaxed_in": "r²SCAN", "starting_structure": "a measured one from the Crystallography Open Database"}, "notes_on_the_results": {"notes": ["Band gap in HLE17, by VASP, on the structure and in the magnetic order that r²SCAN gave: none, so it is a metal. It keeps the ground state's symmetry and order of moments, so a gapped state with the orbitals or the charges ordered otherwise would be missed.", "Band gap in r²SCAN itself, by our DFT code in the ground state: none, so it is a metal.", "Moments within atomic spheres in HLE17: Co 2.48 μB (r²SCAN has 2.48), O 0.27 μB (r²SCAN has 0.25)."]}, "run_times": {"this_calculation": ["VASP, HLE17 ground state and band-edge search, including its r²SCAN start (30 atoms, 60 k-points, spin-polarised): 60 min on 16 vCPUs (Intel Xeon)."]}}